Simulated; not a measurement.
{"formula": "BaSrPt4", "space_group": "F-43m", "property": "orbital make-up of the electronic states", "method": {"name": "r²SCAN, with Löwdin's projections of the states", "program": "our DFT code", "known_error": "In our tests on 61 crystals, our DFT code and VASP agreed within 0.05 eV on a centre and 1 point on a share nine times in ten, but another choice of orbitals often changes a share by 10 to 60% of itself, and typically moves a centre by 0.1 eV, or by 0.3 for an early metal's d and 0.7 for a metal's p."}, "notes": ["Our DFT code projects the states on free atoms' orbitals, made orthogonal by Löwdin's method, and our own script averages over energy, so counts and shares are approximate.", "A shell's centre is the mean energy of the middle 80% of its filled states, over all its element's atoms, and its marks are the means around their 10% and 90% points. Its count includes its share of the bonds, so a formally empty shell has one too.", "Energies are from the Fermi level, and states are counted down to −12 eV, or −17 for Ba 5p. A shell may have gaps between its marks, so its centre is a mean and needn't be a level. Weight in a distant band can pull a mark far out, and the centre too.", "Densities of states are of both spins, and are converged to about 5%, except beside narrow peaks and in dips. Those at the Fermi level are averaged over about 0.1 eV, so beside a steep edge they take in its tail.", "The rest of the states lies in shells that aren't named, such as most elements' outer s, or in no orbital, as between the atoms. Most metals' empty p shells aren't projected on, so their neighbours' counts and shares take in part of that weight.", "The empty d shells of Ba and Sr are projected on for the shares, and not for the counts.", "The d shells of Ba and Sr are wide enough to take in part of the neighbours' states, so their weight at the Fermi level can be too high.", "These states are calculated without spin–orbit coupling, which would split Ba 5p and Pt 5d."], "structure": {"cell": {"a": 7.907}, "sites": [["Ba", "4a", 0, 0, 0], ["Sr", "4c", 0.25, 0.25, 0.25], ["Pt", "16e", 0.6247, 0.6247, 0.6247]], "relaxed_in": "r²SCAN", "starting_structure": "a calculated one from the Alexandria database"}, "values": {"filled_shells": {"Ba 5p": {"electrons_per_atom": 5.9, "centre_eV": -13.57, "lower_mark_eV": -13.7, "upper_mark_eV": -12.0}, "Pt 5d": {"electrons_per_atom": 9.2, "centre_eV": -3.16, "lower_mark_eV": -5.0, "upper_mark_eV": -1.5}}, "states_at_the_fermi_level_per_eV_per_atom": 0.63, "mean_states_per_eV_per_atom_in_ranges_from_the_fermi_level": {"−1.5 to 0 eV": 0.48, "−0.3 to 0 eV": 0.39, "0 to 0.3 eV": 0.77, "0 to 1.5 eV": 0.43}, "shares_at_the_fermi_level_percent": {"Pt 5d": 54, "Ba 5d": 11, "Sr 4d": 7, "the rest": 28}, "states_at_the_fermi_level_per_eV_per_atom_of_its_element": {"Ba 5d": 0.41, "Sr 4d": 0.27, "Pt 5d": 0.51}}, "ground_state": {"method": "r²SCAN", "program": "our DFT code", "energy_above_hull_meV_per_atom": 16, "magnetic_order": "none"}, "notes_on_the_results": {"notes": ["Within 1.5 eV of the Fermi level the density of states, per eV and atom and averaged over about 0.1 eV, is highest (1.35) at the lower end of that range. Within 1.5 eV of the Fermi level it is lowest (0.17) at +0.60 eV."]}, "run_times": {"this_property": ["Our DFT code, r²SCAN single point with density of states, 2 runs (6 atoms, 8×8×8 k-mesh, 15×15×15 k-mesh for the density of states): 36 to 37 s each on 4 vCPUs (AMD EPYC).", "Of these, the runs added for the analysis of the shells (methods run: r²SCAN) used 2.4 vCPU-minutes.", "Of these, the runs added for the analysis of the Fermi level (methods run: r²SCAN) used 2.5 vCPU-minutes.", "A calculation may also rest on runs that weren't added for it."]}}